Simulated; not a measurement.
{"formula": "RbNpN2", "space_group": "C2/m", "property": "Bader charges", "method": {"name": "r²SCAN, with Bader's analysis of the density", "program": "our DFT code", "known_error": "In our tests on over 100 crystals, our DFT code's and VASP's mean charges of an element differed by 0.01 e in the median, and by about 0.3 e at most, in perchlorates, where our DFT code's match a calculation with all the electrons."}, "notes": ["A Bader charge is not an oxidation state: in a salt it's usually smaller, and in an alloy it also counts how the atoms share the space.", "Our own script averages the atoms' charges, and gives any maximum of the density on a bond between two like atoms of a non-metal or metalloid to those atoms.", "The values leave out spin–orbit coupling.", "The remaining notes are on the crystal's structure and ground state.", "A partly filled 5f shell has several states in r²SCAN, and a calculation can end in one that is up to 0.1 eV per atom above the lowest, with another gap and another ranking of the magnetic orders. An order of the 5f electrons can distort a crystal far more here than it really does: in our tests it strained a cubic one by 3.5%.", "The ground state's moments on neptunium are the spins alone, without the orbital moments that spin–orbit coupling brings. The real moments on neptunium, and their order, may be quite different, or they may vanish.", "r²SCAN puts the filled 5f levels of neptunium too high and the empty ones too low, so the real gap may be much wider than r²SCAN's.", "With spin–orbit coupling a gap in r²SCAN is usually too narrow, so it needn't be nearer the real one than the gap without.", "r²SCAN can choose the wrong magnetic order, or give one to a crystal that really has none."], "caution": "The crystal's structure or ground state is in some doubt; see the notes after the results.", "structure": {"cell": {"a": 5.905, "b": 3.784, "c": 6.833, "beta": 102.7}, "sites": [["Rb", "2a", 0, 0, 0], ["Np", "2d", 0, 0.5, 0.5], ["N", "4i", 0.2599, 0, 0.6607]], "relaxed_in": "r²SCAN", "starting_structure": "a calculated one from the Alexandria database"}, "values": {"mean_charges_e": {"Rb": 0.78, "Np": 2.18, "N": -1.48}, "mean_basin_volumes_Å3": {"Rb": 24.4, "Np": 17.7, "N": 16.2}}, "ground_state": {"method": "r²SCAN", "program": "our DFT code", "energy_above_hull_meV_per_atom": 0, "magnetic_order": "ferromagnetic", "kind_of_order_is_decided_in_this_method": false}, "notes_on_the_results": {"notes": ["The remaining notes are on the crystal's structure and ground state.", "The crystal's relaxation began in space group R-3m with 4 atoms in the primitive cell, and didn't keep that symmetry.", "The magnetic order is undecided, since the lowest states are too close to rank with confidence.", "The gap depends on the order: in r²SCAN and on the same k-points, another state, with opposed spins and no net moment, has a gap that is 0.43 eV wider."]}, "run_times": {"this_property": ["Our DFT code, r²SCAN single point with Bader charges (8 atoms, 288 k-points, spin-polarised): 59 s on 16 vCPUs (Intel Xeon)."]}}